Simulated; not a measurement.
{"fragment": "Co(cyclo[CCHCHCHCH])", "formula": "CoC5H4", "face": "CoAl(110)", "about": "Part of a network of reactions for the thermal atomic layer deposition of CoAl on itself. The slab was cut from the crystal at rev-vdW-DF2's lattice (a = 2.839 Å), and is 6.2 Å thick, with its lowest 50% of atoms held and Al and Co outermost. It's the face that NiAl and RhAl have lowest in rev-vdW-DF2, and its surface energy is 5% above that of CoAl's own lowest, (210), at the middle of the film's range of chemical potentials. In rev-vdW-DF2's tests of this slab with Cl, CO and an adatom, a finer k-mesh than the energies' moved an energy of adsorption by up to 0.02 eV (0.8%), a wider cell (where the site was the same) by 0.006 eV (0.3%), and more held layers by 0.04 eV (1.9%), where the percentages are of those energies' mean size. The clean slab has no moment in rev-vdW-DF2, but r²SCAN+rVV10 has a magnetic state that is 41 meV an atom lower, which isn't used.", "method": "Plane-wave PAW DFT. rev-vdW-DF2 made the structures and vibrations, from starts that learned potentials proposed, and r²SCAN+rVV10, optB88-vdW and RPBE are single points on those structures. optB88-vdW is close kin to rev-vdW-DF2, so their agreement shows little, and RPBE has no dispersion, so it binds large fragments too weakly. A star marks what is adsorbed. Each fragment is alone in its cell on a clean face, where a film that grows is crowded and rough. Energies are electronic, with no zero-point energy unless they say so. The slab is Al32Co32, with its lowest 32 atoms held, in a cell of 0.91 nm² by 22.5 Å, with a dipole correction. Its k-mesh is 2×2 shifted for structures and 3×3 shifted for energies, which are extrapolated from a Gaussian smearing of 0.2 eV. Each energy had a search for lower electronic states. rev-vdW-DF2's also tested for a magnet, and the other methods have spin only where it found one. Free molecules and solids were relaxed in rev-vdW-DF2 too, in cells and meshes of their own, and each method has one cutoff for them and the slab. Atoms count as bonded within 1.22 times the sum of their covalent radii plus 0.1 Å, and hollows of different stacking aren't told apart. Wavenumbers are with the slab held still, so by the reduced mass the stretch of a bond to one of its atoms is too low, by up to about half where that atom is much the lighter.", "search": "The learned potential PET-MAD relaxed 112 starts, which were made by docking it at random sites. It then tried 96 changes to the lowest. Another learned potential relaxed 144 more starts. DFT relaxed 5 of the proposed structures.", "known_errors": ["Against 9 binding energies of H, O and small molecules on Ru, Rh and Ir, derived from measurements, the mean absolute error was 0.33 eV (29% of the mean size) in rev-vdW-DF2, 0.49 (43%) in r²SCAN+rVV10, 0.33 (29%) in optB88-vdW and 0.29 (25%) in RPBE. In rev-vdW-DF2, all of them were too strong. RPBE's error is mostly that of NH₃ and two alkanes, which it binds too weakly or not at all. In rev-vdW-DF2, 7 differences between them of over 0.2 eV (0.61 on average) were 25% off, and 100% had the right sign. So rev-vdW-DF2 missed our pass mark (0.2 eV and 25%, with differences under 50% off and 85% right in sign). Trends between faces are barely tested. No measured case had a halogen, a precursor or a large ligand, or was on Mo or a compound.", "In all 26 whole reactions that were checked against tabulated enthalpies (of metal halides, carbonyls and RuO₄), all four methods put the way from the gaseous precursor to the film too far uphill, by a mean 1.6 to 1.9 eV a molecule (47% to 57% of the mean size). Their spread doesn't show this error, and how it's shared among the steps is unknown.", "A random 75 early fragments were searched again, about three times as hard and from another seed. In rev-vdW-DF2 that found a state over 0.1 eV lower (3% of a mean formation energy) in 6 of them, by at most 0.8 eV. The larger ones among them had had about 50 to 65 starts on PET-MAD, where later ones have 112."], "first_starts_that_became_something_else_on_PET-MAD": {"Co(cyclo[CCCHCHCH])* + H*": 7, "Co(CHCHCHCHC)*": 3}, "formation_energy_eV": {"reaction": "Co(solid) + 5 CH4(g) → Co(cyclo[CCHCHCHCH])* + 8 H2(g)", "rev-vdW-DF2": 5.94, "r²SCAN+rVV10": 6.78, "optB88-vdW": 5.99, "RPBE": 7.21, "range": "1.27 eV, 20% of their mean size (0.84 eV without RPBE)", "signs": "agree"}, "in_rev-vdW-DF2": {"bonded": "Co to 2 Al and 2 Co; C to 1 Co", "bonds_to_the_slab_Å": {"Co1–Co(s)": [2.17, 2.55], "Co1–Al(s)": [2.56, 2.57], "C2–Co(s)": [1.92]}, "own_bonds_Å": {"Co1–C2": 1.96, "Co1–C3": 2.06, "C2–C3": 1.46, "Co1–C5": 2.11, "C3–C5": 1.43, "Co1–C7": 2.11, "C5–C7": 1.43, "Co1–C9": 2.06, "C2–C9": 1.46, "C7–C9": 1.43}, "bader_charge_e": -0.68, "bader_charges_e": {"Co1": -0.16, "C2": -0.29, "C3": -0.13, "C5": -0.1, "C7": -0.1, "C9": -0.13}, "work_function_eV": {"clean": 5.0, "with_it": 4.25}, "d_band_centre_of_the_bonded_atoms_when_clean_eV": -0.72, "moment_of_the_cell_μB": 0.21, "largest_move_of_a_slab_atom_Å": 0.31, "wavenumbers_cm-1": "63 102 109 157 177 263 351 357 452 549 629 788 790 797 831 868 880 989 1018 1039 1089 1133 1253 1295 1372 1380 3076 3077 3129 3141", "poses_and_their_eV_above_it_on_the_structures_mesh": [["Co to 2 Al and 2 Co; C to 1 Co", 0.0], ["Co to 2 Al and 1 Co; C to 1 Co", 0.12], ["Co to 2 Al and 1 Co; C to 1 Al and 1 Co; C to 1 Co", 0.28], ["Co to 2 Al and 2 Co; C to 1 Al and 2 Co; C to 1 Co", 0.34]], "structure_Å": "Co1 0.00 0.00 1.58; C2 1.11 1.58 1.94; C3 1.72 0.43 2.62; H4 2.71 0.03 2.41; C5 0.78 -0.13 3.53; H6 0.92 -1.04 4.11; C7 -0.38 0.69 3.53; H8 -1.29 0.52 4.11; C9 -0.17 1.77 2.62; H10 -0.88 2.57 2.42; Al(s) -1.42 1.43 -0.01; Al(s) 1.82 -0.86 -0.01; Co(s) 1.16 1.65 0.02; Co(s) -0.72 -1.02 -0.20"}, "notes_on_the_results": {"doubts": ["It has a moment, but r²SCAN+rVV10 would make the whole slab a magnet. So that method ran without spin, and its energy includes rev-vdW-DF2's change with spin, of -0.00 eV."]}, "run_times": ["a search for a fragment's poses with the learned potential PET-MAD (74 atoms): 646 s on 16 vCPUs (AMD EPYC).", "relaxations with a learned potential, and not DFT (74 atoms): 25 s on one shared H100.", "rev-vdW-DF2 relaxation of a slab, 6 runs (64 to 74 atoms): 17 to 288 s each on 16 vCPUs (AMD EPYC).", "rev-vdW-DF2 single point on a slab, with a search for lower electronic states, 4 runs (64 to 74 atoms): 11 to 542 s each on 16 vCPUs (AMD EPYC).", "r²SCAN+rVV10 single point on a slab, with a search for lower electronic states, 2 runs (64 to 74 atoms): 62 to 101 s each on 16 vCPUs (AMD EPYC).", "optB88-vdW single point on a slab, with a search for lower electronic states, 2 runs (64 to 74 atoms): 23 to 1,648 s each on 16 vCPUs (AMD EPYC).", "RPBE single point on a slab, with a search for lower electronic states, 2 runs (64 to 74 atoms): 15 to 846 s each on 16 vCPUs (AMD EPYC).", "rev-vdW-DF2 force constants of an adsorbate by finite differences in the DFT code, 2 runs (74 atoms): 732 to 902 s each on 16 vCPUs (AMD EPYC)."]}